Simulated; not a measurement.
{"formula": "Ca2ScRuO6", "space_group": "P2_1/c", "property": "band gap", "method": {"name": "HSE06, without phonons or spin–orbit coupling", "program": "dft", "known_error": "In our one test on a magnet of a 4d or 5d metal HSE06's gap was about 2 eV wider than the measured one, and in 44 magnetic insulators of 3d metals it missed by 0.7 eV on average."}, "notes": ["Coordinates of k are in the reciprocal axes of the conventional cell.", "The remaining notes are on the crystal's structure and ground state.", "r²SCAN can choose the wrong magnetic order, or give one to a crystal that really has none."], "caution": "The crystal's structure or ground state is in some doubt; see the notes after the results.", "values": {"band_gap_eV": 2.25, "gap_type": "indirect", "valence_top_at": "zone-boundary point k = (0.5, 0.5, 0)", "conduction_bottom_at": "zone-boundary point k = (0, 0, 0.5)", "least_direct_gap_eV": 2.47, "least_direct_gap_at": "zone-boundary point k = (0, 0, 0.5)"}, "structure": {"cell": {"a": 5.436, "b": 5.6, "c": 9.466, "beta": 124.83}, "sites": [["Ca", "4e", 0.2629, 0.0534, 0.7497], ["Sc", "2a", 0, 0, 0], ["Ru", "2d", 0.5, 0, 0.5], ["O", "4e", 0.1656, 0.0298, 0.2589], ["O", "4e", 0.2586, 0.6962, 0.0476], ["O", "4e", 0.358, 0.2127, 0.0504]], "relaxed_in": "r²SCAN", "starting_structure": "a calculated one from the Alexandria database"}, "ground_state": {"method": "r²SCAN", "program": "dft", "energy_above_hull_meV_per_atom": 0, "band_gap_eV": 0.98, "magnetic_order": "antiferromagnetic"}, "notes_on_the_results": {"notes": ["The remaining notes are on the crystal's structure and ground state.", "The ground state leaves out spin–orbit coupling, which is strong on Ru, and can change or remove the moments, and with them the order and any gap."]}, "run_times": {"this_property": ["HSE06 single point with band energies (20 atoms, 36 k-points, bands at 7 k-points, spin-polarised): 63 s on 16 vCPUs (AMD EPYC)."]}}